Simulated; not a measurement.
{"formula": "RaCeCl4", "space_group": "C2/c", "property": "magnetic ordering temperature, exchange couplings and magnons", "method": {"name": "r²SCAN+U (U = 1 eV on Ce) fit to collinear orders' energies, with a classical Monte Carlo", "program": "The DFT code and UppASD 6.0.2", "known_error": "Our tests had too few crystals with such spins to give its error."}, "notes": ["These values belong to the calculated collinear order, which may well not be the real one, and another order would have others.", "The couplings are from the energies of collinear orders, with the relaxed crystal held. 11 runs were made, in cells of up to 24 atoms. The k-meshes have 60 to 120 points.", "The Curie–Weiss temperature is much rougher than an ordering temperature, and can have the wrong sign where couplings compete.", "With the same couplings, quantum spins S would have mean-field and Curie–Weiss temperatures (S + 1)/S times as large as these classical ones.", "With a U the couplings and magnons may still be too strong. Classical spins order too low, which can hide that in the temperature.", "The remaining notes are on the crystal's structure and ground state.", "Nearly all the compounds of Ra from which the hull is built are copies of like elements' compounds, so a missing competing phase is likelier than usual.", "In our tests on UO₂, CeO₂ and CeF₃, the gap in r²SCAN+U was about 1 to 3 eV too narrow (against the measured gaps in Chen and Kaltsoyannis, J. Phys. Chem. C 126, 11426, 2022; Lukens et al., Chemical Science, 2023; and Itoh et al., Journal of Luminescence, 2009).", "r²SCAN+U can choose the wrong magnetic order, or give one to a crystal that really has none."], "caution": "Some of these results are doubtful; see the notes after them.", "values": {"neel_temperature_K": null}, "structure": {"cell": {"a": 9.498, "b": 13.689, "c": 6.869, "beta": 122.25}, "sites": [["Ra", "4e", 0, 0.1382, 0.25], ["Ce", "4e", 0, 0.5041, 0.25], ["Cl", "8f", 0.1103, 0.3314, 0.5716], ["Cl", "8f", 0.2094, 0.0587, 0.7785]], "relaxed_in": "r²SCAN+U (U = 1 eV on Ce)", "starting_structure": "a guess, made by putting other elements into another crystal's structure, with its cell estimated from like compounds, by learned potentials and a fit to DFT's volumes"}, "ground_state": {"method": "r²SCAN+U", "program": "dft", "energy_above_hull_meV_per_atom": 0, "magnetic_order": "antiferromagnetic", "kind_of_order_is_decided_in_this_method": false}, "notes_on_the_results": {"notes": ["The fit is too poor for any of the figures below to be given as a value. Such a misfit comes from couplings of more than two spins, from orbitals that are filled differently in different orders, or from longer couplings than could be fitted.", "They are fitted to E = −Σ J e·e over pairs of unit vectors, so a positive J favours parallel spins. There are 3 couplings, out to 7.9 Å, which take in those of longer bonds. Of the couplings, 1 is too small to tell from none, and taken as none. The fit misses the energies by 1.2 meV per spin, where those energies span 18 meV per spin. The spins are Ce 1.5 μB, by the orders' net moments. In this method it is a metal, whose couplings can reach much further than these cells show, so the fit is rougher than an insulator's. Spin–orbit coupling is left out, and the functional describes the f moments of Ce badly, so what follows may be far from the truth.", "The chief couplings in meV, each with the first atom's number of such neighbours and how their spins lie: Ce–Ce +7.38 (2 at 3.44 Å, half opposed), −5.16 (2 at 6.87 Å, opposed).", "All of one atom's couplings add up to: Ce +10.3 meV. In such a sum each counts as positive where it favours this order. In the model, parallel spins lie 2.9 meV per spin above this order, with the structure held.", "Cooled in UppASD, the model ends in a spiral or canted state, 1.3 meV per spin below this order. That gain is 20.4% of the cooled state's energy. In that state the Ce–Ce pairs at 3.44 Å that are opposed in this order have a mean cosine of +0.36, and the Ce–Ce pairs at 3.44 Å that are parallel in this order have a mean cosine of +0.36. The gain is under twice what the fit misses its own energies by, so it doesn't show which state is really lower.", "In a classical Monte Carlo (UppASD) the cooled state orders at 1.7 K, against 50 K in mean field. That state isn't the collinear order that was calculated. Its couplings of over a twentieth of the strongest join the spins only into chains. The Monte Carlo's figure then rests on what little holds the order together, and on the shape of the sample that was simulated, so it isn't given as a value. Whether and where the real crystal orders would also depend on quantum fluctuations and on the anisotropy, which is left out. The Curie–Weiss temperature is +17 K.", "The remaining notes are on the crystal's structure and ground state.", "The lowest calculated mixture of competing phases rests on the fitted energy of Ce, with which that metal's compounds are usually off by 0.1 eV for each of its atoms, and seldom by over 0.3. Alloys and other metal-rich compounds of Ce are left out in r²SCAN+U, and one of them might lower the mixture.", "The magnetic order is undecided, since the lowest states are too close to rank with confidence."]}, "run_times": {"this_property": ["r²SCAN+U single point, 11 runs (spin-polarised): from 97 s (24 atoms, 60 k-points) to 15 min (24 atoms, 63 k-points) on 16 vCPUs (Intel Xeon), summing to 63 min.", "UppASD, classical Heisenberg Monte Carlo temperature scan with the model's ground state (4 spins and 8 couplings per cell, supercells of some thousands of spins): 83 s on 16 vCPUs (AMD EPYC).", "Together these used 17 vCPU-hours."]}}